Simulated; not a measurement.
{"formula": "Ag2MgPdF6", "space_group": "C2/m", "property": "Bader charges", "method": {"name": "r²SCAN, with Bader's analysis of the density", "program": "our DFT code", "known_error": "In our tests on over 100 crystals, our DFT code's and VASP's mean charges of an element differed by 0.01 e in the median, and by about 0.3 e at most, in perchlorates, where our DFT code's match a calculation with all the electrons."}, "notes": ["Sites are numbered by element in the order of the structure's list, and are given only where an element's atoms differ by 0.05 e or more.", "A Bader charge is not an oxidation state: in a salt it's usually smaller, and in an alloy it also counts how the atoms share the space.", "Our own script averages the atoms' charges, and gives any maximum of the density on a bond between two like atoms of a non-metal or metalloid to those atoms.", "The remaining notes are on the crystal's structure and ground state.", "r²SCAN puts Cu's and Ag's filled d levels too high, so such a compound's gap is typically 1 to 2 eV too narrow, and can close."], "structure": {"cell": {"a": 10.553, "b": 5.428, "c": 4.789, "beta": 106.04}, "sites": [["Ag", "4i", 0.282, 0, 0.7692], ["Mg", "2a", 0, 0, 0], ["Pd", "2d", 0, 0.5, 0.5], ["F", "4i", 0.1695, 0, 0.2862], ["F", "8j", 0.0799, 0.2562, 0.8008]], "relaxed_in": "r²SCAN", "starting_structure": "a calculated one from the Alexandria database"}, "values": {"mean_charges_e": {"Ag": 0.78, "Mg": 1.79, "Pd": 1.13, "F": -0.75}, "charges_of_unlike_sites_e": {"F1": -0.82, "F2": -0.71}, "mean_basin_volumes_Å3": {"Ag": 18.1, "Mg": 4.4, "Pd": 15.3, "F": 12.6}}, "ground_state": {"method": "r²SCAN", "program": "our DFT code", "energy_above_hull_meV_per_atom": 29, "magnetic_order": "none"}, "run_times": {"this_property": ["Our DFT code, r²SCAN single point with Bader charges (10 atoms, 300 k-points): 16 s on 4 vCPUs (AMD EPYC)."]}}